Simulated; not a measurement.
{"material": "amorphous Ga₀.₅Si₀.₅O₁.₂₇N₀.₃₂ on 4H-SiC", "family": "amorphous insulators on GaN and silicon carbide", "design": {"channel": "4H-SiC", "host": "Si", "guest": "Ga", "share": 0.5, "nitrogen": 0.2}, "what": "one periodic stack of amorphous Ga₀.₅Si₀.₅O₁.₂₇N₀.₃₂ and 4H-SiC(0001), with two interfaces", "formula": "Ga22C120H24N16O65Si142", "method": "Quenched from the melt with the learned potential PET-MAD, and partly relaxed in r²SCAN with the channel's inner planes held. The barriers use this stack's line-up, HSE06 edges for the channel, and dielectric-dependent PBE0 edges for the vibrating glass. The channel is two mirrored halves, whose backs are capped with hydrogen and face each other across a gap.", "check_against_measurements": {"summary": "Barriers for holes were compared with 18 photoemission values from three groups, mostly of simple oxides on GaN. A change of insulator within one group's values was 0.63 eV off, against 1.03 eV for predicting no change, but among the metal oxides alone it was hardly better than predicting no change. Barriers for electrons failed the same check (1.6 eV off, no better than no change), and oxynitrides, the interface's own dipole and the other properties are unchecked.", "properties": {"barrier for holes": {"bar": "missed, with an error in a change of 0.63 eV, where 0.5 was allowed and predicting no change gives 1.03", "least_change_taken_as_resolved": "0.65 eV"}}, "failed": {"barrier for electrons": "an error in a change of 1.63 eV, against a bar of 0.50 and 1.60 for predicting no change"}}, "known_limit": "Against 12 measured cases on GaN and SiC, ten of this method's conduction edges were within about 0.8 eV, as often high as low. MgO's was about 3 eV too low, and that of an oxide of Al and Ti 1.5 eV too high. So a change in the barrier for electrons between insulators was no better than predicting none.", "caveats": ["By our own rule, a cell is partly crystallised if its cations' strongest Bragg peak is over half a perfect crystal's. Glassy ones have 0.15 to 0.4 of it, and some lie between.", "The hybrid's gaps of these glasses can miss those of real films by about 2 eV either way. Silica's is 9.9 eV against a measured 8.9 (Afanas'ev and Stesmans, 2000), and MgO's barriers on GaN are 2.3 eV for holes and 0.1 for electrons, against a measured 1.2 and 2.8 (Supardan and colleagues, 2019)."], "against_photoemission": "This very pair wasn't compared. In the check's SiO₂ on 4H-SiC, the insulator's conduction edge over the channel's valence edge is 0.13 eV above one group's measured value, and the barrier for holes is 0.88 eV above one group's measured value. Nitrogen moves the valence edge, and this design may miss by another amount.", "quench_ps": 13.8, "partly_crystallised": false, "strongest_bragg_peak_of_the_cations": 0.166, "barriers_ev": {"electrons": 0.184, "holes": 2.161}, "r2scan_gap_at_one_k_point_ev": 2.568, "largest_force_left_ev_angstrom": 0.086, "structure_from_learned_potential": {"lattice_angstrom": [[9.228, 5.328, 0.0], [-9.228, 5.328, 0.0], [0.0, 0.0, 46.839]], "sites_fractional": [["Si", 0.0047, 0.5066, 0.5842], ["Si", 0.1693, 0.8375, 0.5846], ["Si", 0.0034, 0.0042, 0.5848], ["Si", 0.1694, 0.3371, 0.5868], ["Si", 0.3361, 0.6738, 0.5862], ["Si", 0.3401, 0.1733, 0.5861], ["Si", 0.4975, 0.504, 0.5837], ["Si", 0.6672, 0.8331, 0.5851], ["Si", 0.5043, 0.0062, 0.5849], ["Si", 0.6766, 0.3379, 0.5856], ["Si", 0.8326, 0.6658, 0.5863], ["Si", 0.8371, 0.1695, 0.5844], ["C", 0.171, 0.6718, 0.571], ["C", 0.3366, 0.0057, 0.5719], ["C", 0.1711, 0.1706, 0.5721], ["C", 0.3311, 0.5033, 0.5718], ["C", 0.5033, 0.8373, 0.5719], ["C", 0.5054, 0.3379, 0.5726], ["C", 0.6682, 0.6686, 0.5717], ["C", 0.8349, 0.0004, 0.5719], ["C", 0.6708, 0.1697, 0.5714], ["C", 0.8371, 0.5039, 0.571], ["C", 0.9997, 0.8357, 0.5726], ["C", 0.0036, 0.3369, 0.572], ["Si", 0.1676, 0.6675, 0.5312], ["Si", 0.3338, 0.0011, 0.5315], ["Si", 0.1677, 0.1674, 0.5317], ["Si", 0.3319, 0.5003, 0.5315], ["Si", 0.5002, 0.8337, 0.5315], ["Si", 0.5008, 0.3337, 0.5317], ["Si", 0.6671, 0.6669, 0.5314], ["Si", 0.8334, 0.9997, 0.5314], ["Si", 0.6674, 0.1673, 0.5313], ["Si", 0.8337, 0.5007, 0.5312], ["Si", 0.9996, 0.8336, 0.5317], ["Si", 0.001, 0.3341, 0.5316], ["C", 0.1667, 0.5, 0.518], ["C", 0.3333, 0.8333, 0.518], ["C", 0.1667, 1.0, 0.518], ["C", 0.3333, 0.3333, 0.518], ["C", 0.5, 0.6667, 0.518], ["C", 0.5, 0.1667, 0.518], ["C", 0.6667, 0.5, 0.518], ["C", 0.8333, 0.8333, 0.518], ["C", 0.6667, 1.0, 0.518], ["C", 0.8333, 0.3333, 0.518], ["C", 0.0, 0.6667, 0.518], ["C", 0.0, 0.1667, 0.518], ["Si", 0.1667, 0.5, 0.4776], ["Si", 0.3333, 0.8333, 0.4776], ["Si", 0.1667, 1.0, 0.4776], ["Si", 0.3333, 0.3333, 0.4776], ["Si", 0.5, 0.6667, 0.4776], ["Si", 0.5, 0.1667, 0.4776], ["Si", 0.6667, 0.5, 0.4776], ["Si", 0.8333, 0.8333, 0.4776], ["Si", 0.6667, 1.0, 0.4776], ["Si", 0.8333, 0.3333, 0.4776], ["Si", 0.0, 0.6667, 0.4776], ["Si", 0.0, 0.1667, 0.4776], ["C", 0.1667, 0.6667, 0.4641], ["C", 0.3333, 0.0, 0.4641], ["C", 0.1667, 0.1667, 0.4641], ["C", 0.3333, 0.5, 0.4641], ["C", 0.5, 0.8333, 0.4641], ["C", 0.5, 0.3333, 0.4641], ["C", 0.6667, 0.6667, 0.4641], ["C", 0.8333, 0.0, 0.4641], ["C", 0.6667, 0.1667, 0.4641], ["C", 0.8333, 0.5, 0.4641], ["C", 0.0, 0.8333, 0.4641], ["C", 0.0, 0.3333, 0.4641], ["Si", 0.1667, 0.6667, 0.4238], ["Si", 0.3333, 0.0, 0.4238], ["Si", 0.1667, 0.1667, 0.4238], ["Si", 0.3333, 0.5, 0.4238], ["Si", 0.5, 0.8333, 0.4238], ["Si", 0.5, 0.3333, 0.4238], ["Si", 0.6667, 0.6667, 0.4238], ["Si", 0.8333, 0.0, 0.4238], ["Si", 0.6667, 0.1667, 0.4238], ["Si", 0.8333, 0.5, 0.4238], ["Si", 0.0, 0.8333, 0.4238], ["Si", 0.0, 0.3333, 0.4238], ["C", 1.0, 0.5, 0.4105], ["C", 0.1667, 0.8333, 0.4105], ["C", 0.0, 0.0, 0.4105], ["C", 0.1667, 0.3333, 0.4105], ["C", 0.3333, 0.6667, 0.4105], ["C", 0.3333, 0.1667, 0.4105], ["C", 0.5, 0.5, 0.4105], ["C", 0.6667, 0.8333, 0.4105], ["C", 0.5, 1.0, 0.4105], ["C", 0.6667, 0.3333, 0.4105], ["C", 0.8333, 0.6667, 0.4105], ["C", 0.8333, 0.1667, 0.4105], ["Si", 1.0, 0.5, 0.37], ["Si", 0.1667, 0.8333, 0.37], ["Si", 0.0, 0.0, 0.37], ["Si", 0.1667, 0.3333, 0.37], ["Si", 0.3333, 0.6667, 0.37], ["Si", 0.3333, 0.1667, 0.37], ["Si", 0.5, 0.5, 0.37], ["Si", 0.6667, 0.8333, 0.37], ["Si", 0.5, 1.0, 0.37], ["Si", 0.6667, 0.3333, 0.37], ["Si", 0.8333, 0.6667, 0.37], ["Si", 0.8333, 0.1667, 0.37], ["C", 0.1667, 0.6667, 0.3566], ["C", 0.3333, 0.0, 0.3566], ["C", 0.1667, 0.1667, 0.3566], ["C", 0.3333, 0.5, 0.3566], ["C", 0.5, 0.8333, 0.3566], ["C", 0.5, 0.3333, 0.3566], ["C", 0.6667, 0.6667, 0.3566], ["C", 0.8333, 0.0, 0.3566], ["C", 0.6667, 0.1667, 0.3566], ["C", 0.8333, 0.5, 0.3566], ["C", 0.0, 0.8333, 0.3566], ["C", 0.0, 0.3333, 0.3566], ["H", 0.1667, 0.6667, 0.3337], ["H", 0.3333, 0.0, 0.3337], ["H", 0.1667, 0.1667, 0.3337], ["H", 0.3333, 0.5, 0.3337], ["H", 0.5, 0.8333, 0.3337], ["H", 0.5, 0.3333, 0.3337], ["H", 0.6667, 0.6667, 0.3337], ["H", 0.8333, 0.0, 0.3337], ["H", 0.6667, 0.1667, 0.3337], ["H", 0.8333, 0.5, 0.3337], ["H", 0.0, 0.8333, 0.3337], ["H", 0.0, 0.3333, 0.3337], ["Si", 0.9995, 0.501, 0.0004], ["Si", 0.1616, 0.8351, 0.9994], ["Si", 0.9946, 0.9984, 0.9995], ["Si", 0.1635, 0.3356, 0.0015], ["Si", 0.3261, 0.6661, 0.0017], ["Si", 0.3303, 0.1727, 0.9987], ["Si", 0.4987, 0.507, 0.9995], ["Si", 0.6643, 0.8318, 0.0001], ["Si", 0.4998, 0.0097, 0.9978], ["Si", 0.6719, 0.3355, 0.0003], ["Si", 0.8306, 0.6676, 0.0005], ["Si", 0.8341, 0.1647, 0.9999], ["C", 0.1628, 0.6693, 0.0144], ["C", 0.3324, 0.0046, 0.0118], ["C", 0.1624, 0.1667, 0.0126], ["C", 0.3319, 0.5012, 0.0144], ["C", 0.4972, 0.8378, 0.0113], ["C", 0.5011, 0.3375, 0.0116], ["C", 0.6642, 0.6674, 0.0141], ["C", 0.8303, 0.9978, 0.0136], ["C", 0.6666, 0.1664, 0.0132], ["C", 0.8339, 0.5019, 0.0133], ["C", 0.9971, 0.8353, 0.0137], ["C", 0.9967, 0.3333, 0.0142], ["Si", 0.1656, 0.667, 0.0541], ["Si", 0.3335, 0.001, 0.053], ["Si", 0.1657, 0.1662, 0.0535], ["Si", 0.3333, 0.5001, 0.0542], ["Si", 0.4996, 0.8349, 0.0531], ["Si", 0.5002, 0.3342, 0.0531], ["Si", 0.6662, 0.6667, 0.054], ["Si", 0.833, 0.9993, 0.0538], ["Si", 0.6663, 0.1661, 0.0536], ["Si", 0.8337, 0.5003, 0.0537], ["Si", 0.9995, 0.8338, 0.0537], ["Si", 0.9992, 0.3333, 0.0541], ["C", 0.1667, 0.5, 0.0671], ["C", 0.3333, 0.8333, 0.0671], ["C", 0.1667, 1.0, 0.0671], ["C", 0.3333, 0.3333, 0.0671], ["C", 0.5, 0.6667, 0.0671], ["C", 0.5, 0.1667, 0.0671], ["C", 0.6667, 0.5, 0.0671], ["C", 0.8333, 0.8333, 0.0671], ["C", 0.6667, 1.0, 0.0671], ["C", 0.8333, 0.3333, 0.0671], ["C", 0.0, 0.6667, 0.0671], ["C", 0.0, 0.1667, 0.0671], ["Si", 0.1667, 0.5, 0.1075], ["Si", 0.3333, 0.8333, 0.1075], ["Si", 0.1667, 1.0, 0.1075], ["Si", 0.3333, 0.3333, 0.1075], ["Si", 0.5, 0.6667, 0.1075], ["Si", 0.5, 0.1667, 0.1075], ["Si", 0.6667, 0.5, 0.1075], ["Si", 0.8333, 0.8333, 0.1075], ["Si", 0.6667, 1.0, 0.1075], ["Si", 0.8333, 0.3333, 0.1075], ["Si", 0.0, 0.6667, 0.1075], ["Si", 0.0, 0.1667, 0.1075], ["C", 0.1667, 0.6667, 0.121], ["C", 0.3333, 0.0, 0.121], ["C", 0.1667, 0.1667, 0.121], ["C", 0.3333, 0.5, 0.121], ["C", 0.5, 0.8333, 0.121], ["C", 0.5, 0.3333, 0.121], ["C", 0.6667, 0.6667, 0.121], ["C", 0.8333, 0.0, 0.121], ["C", 0.6667, 0.1667, 0.121], ["C", 0.8333, 0.5, 0.121], ["C", 0.0, 0.8333, 0.121], ["C", 0.0, 0.3333, 0.121], ["Si", 0.1667, 0.6667, 0.1613], ["Si", 0.3333, 0.0, 0.1613], ["Si", 0.1667, 0.1667, 0.1613], ["Si", 0.3333, 0.5, 0.1613], ["Si", 0.5, 0.8333, 0.1613], ["Si", 0.5, 0.3333, 0.1613], ["Si", 0.6667, 0.6667, 0.1613], ["Si", 0.8333, 0.0, 0.1613], ["Si", 0.6667, 0.1667, 0.1613], ["Si", 0.8333, 0.5, 0.1613], ["Si", 0.0, 0.8333, 0.1613], ["Si", 0.0, 0.3333, 0.1613], ["C", 1.0, 0.5, 0.1746], ["C", 0.1667, 0.8333, 0.1746], ["C", 0.0, 0.0, 0.1746], ["C", 0.1667, 0.3333, 0.1746], ["C", 0.3333, 0.6667, 0.1746], ["C", 0.3333, 0.1667, 0.1746], ["C", 0.5, 0.5, 0.1746], ["C", 0.6667, 0.8333, 0.1746], ["C", 0.5, 1.0, 0.1746], ["C", 0.6667, 0.3333, 0.1746], ["C", 0.8333, 0.6667, 0.1746], ["C", 0.8333, 0.1667, 0.1746], ["Si", 1.0, 0.5, 0.215], ["Si", 0.1667, 0.8333, 0.215], ["Si", 0.0, 0.0, 0.215], ["Si", 0.1667, 0.3333, 0.215], ["Si", 0.3333, 0.6667, 0.215], ["Si", 0.3333, 0.1667, 0.215], ["Si", 0.5, 0.5, 0.215], ["Si", 0.6667, 0.8333, 0.215], ["Si", 0.5, 1.0, 0.215], ["Si", 0.6667, 0.3333, 0.215], ["Si", 0.8333, 0.6667, 0.215], ["Si", 0.8333, 0.1667, 0.215], ["C", 0.1667, 0.6667, 0.2285], ["C", 0.3333, 0.0, 0.2285], ["C", 0.1667, 0.1667, 0.2285], ["C", 0.3333, 0.5, 0.2285], ["C", 0.5, 0.8333, 0.2285], ["C", 0.5, 0.3333, 0.2285], ["C", 0.6667, 0.6667, 0.2285], ["C", 0.8333, 0.0, 0.2285], ["C", 0.6667, 0.1667, 0.2285], ["C", 0.8333, 0.5, 0.2285], ["C", 0.0, 0.8333, 0.2285], ["C", 0.0, 0.3333, 0.2285], ["H", 0.1667, 0.6667, 0.2513], ["H", 0.3333, 0.0, 0.2513], ["H", 0.1667, 0.1667, 0.2513], ["H", 0.3333, 0.5, 0.2513], ["H", 0.5, 0.8333, 0.2513], ["H", 0.5, 0.3333, 0.2513], ["H", 0.6667, 0.6667, 0.2513], ["H", 0.8333, 0.0, 0.2513], ["H", 0.6667, 0.1667, 0.2513], ["H", 0.8333, 0.5, 0.2513], ["H", 0.0, 0.8333, 0.2513], ["H", 0.0, 0.3333, 0.2513], ["N", 0.1674, 0.8341, 0.6212], ["O", 0.9626, 0.153, 0.6678], ["N", 0.2676, 0.0475, 0.9138], ["O", 0.3123, 0.3225, 0.9139], ["N", 0.4205, 0.6749, 0.719], ["Si", 0.0023, 0.1194, 0.8078], ["Si", 0.3047, 0.5233, 0.8505], ["Ga", 0.2783, 0.7198, 0.7212], ["O", 0.068, 0.5464, 0.715], ["O", 0.8119, 0.4259, 0.8007], ["O", 0.9148, 0.987, 0.8318], ["O", 0.4716, 0.7218, 0.9246], ["Ga", 0.3716, 0.0807, 0.8807], ["Si", 0.3514, 0.2119, 0.9299], ["N", 0.5872, 0.9399, 0.6743], ["O", 0.1612, 0.3523, 0.9666], ["O", 0.6284, 0.8039, 0.8176], ["Ga", 0.0022, 0.3604, 0.7298], ["O", 0.2222, 0.5483, 0.8225], ["O", 0.0691, 0.2338, 0.7278], ["O", 0.549, 0.4193, 0.6573], ["O", 0.1014, 0.0084, 0.7256], ["Si", 0.1382, 0.9088, 0.7035], ["O", 0.5023, 0.0435, 0.961], ["O", 0.772, 0.9396, 0.9098], ["O", 0.3871, 0.0513, 0.777], ["N", 0.1962, 0.498, 0.918], ["O", 0.3244, 0.1924, 0.9642], ["O", 0.8668, 0.506, 0.6698], ["O", 0.6629, 0.654, 0.9197], ["Ga", 0.597, 0.8048, 0.6999], ["Si", 0.7521, 0.8837, 0.8423], ["Ga", 0.5184, 0.4704, 0.6925], ["N", 0.7236, 0.739, 0.8638], ["Ga", 0.471, 0.0061, 0.6962], ["O", 0.154, 0.6714, 0.6679], ["O", 0.9974, 0.7444, 0.701], ["Ga", 0.5046, 0.6047, 0.7448], ["Si", 0.3239, 0.6677, 0.9059], ["O", 0.8465, 0.2605, 0.7567], ["Si", 0.1698, 0.6828, 0.6332], ["O", 0.5371, 0.9179, 0.7808], ["Ga", 0.5386, 0.2352, 0.6442], ["O", 0.6953, 0.3265, 0.966], ["Si", 0.1753, 0.3414, 0.903], ["O", 0.1896, 0.3781, 0.8686], ["Ga", 0.65, 0.634, 0.6399], ["O", 0.0147, 0.0248, 0.6214], ["O", 0.5236, 0.2617, 0.9246], ["Si", 0.163, 0.4964, 0.9532], ["Ga", 0.2307, 0.2175, 0.7172], ["O", 0.4112, 0.626, 0.7815], ["Si", 0.6788, 0.4393, 0.8115], ["O", 0.6628, 0.767, 0.7608], ["Ga", 0.9792, 0.8132, 0.9465], ["Si", 0.2432, 0.5952, 0.7894], ["O", 0.6096, 0.6666, 0.6768], ["Si", 0.7766, 0.7847, 0.8995], ["O", 0.1047, 0.4702, 0.7717], ["O", 0.4965, 0.5323, 0.9646], ["O", 0.7134, 0.1744, 0.9197], ["O", 0.8377, 0.1523, 0.9656], ["Ga", 0.4562, 0.861, 0.8547], ["O", 0.6589, 0.8172, 0.9651], ["O", 0.7939, 0.9543, 0.7124], ["O", 0.478, 0.5141, 0.6183], ["Si", 0.6157, 0.202, 0.9422], ["Ga", 0.9095, 0.0813, 0.9387], ["N", 0.0103, 0.5329, 0.6207], ["Ga", 0.9224, 0.3488, 0.7921], ["O", 0.263, 0.7742, 0.9114], ["O", 0.9812, 0.9887, 0.9633], ["O", 0.3454, 0.2424, 0.7483], ["O", 0.8164, 0.2567, 0.7063], ["O", 0.1761, 0.2017, 0.8111], ["Ga", 0.2839, 0.9107, 0.9358], ["N", 0.3312, 0.6954, 0.6231], ["O", 0.6104, 0.2701, 0.7481], ["Si", 0.0019, 0.1724, 0.6347], ["O", 0.5166, 0.0162, 0.6198], ["Ga", 0.9417, 0.0294, 0.7392], ["O", 0.6525, 0.8149, 0.6208], ["O", 0.69, 0.5991, 0.8099], ["N", 0.1623, 0.3196, 0.6243], ["O", 0.5171, 0.3209, 0.796], ["Si", 0.6237, 0.576, 0.8436], ["Ga", 0.189, 0.9994, 0.6379], ["Si", 0.7034, 0.2014, 0.7351], ["O", 0.9436, 0.0405, 0.7771], ["O", 0.3156, 0.3375, 0.686], ["N", 0.2833, 0.8886, 0.7118], ["O", 0.677, 0.9704, 0.8576], ["Ga", 0.3472, 0.2868, 0.83], ["O", 0.3002, 0.6422, 0.9673], ["Ga", 0.3387, 0.3448, 0.6425], ["O", 0.8604, 0.1629, 0.619], ["Si", 0.0104, 0.6101, 0.688], ["O", 0.0186, 0.4954, 0.9653], ["N", 0.1475, 0.8366, 0.9637], ["Si", 0.8453, 0.5029, 0.6344], ["Si", 0.5743, 0.7903, 0.7853], ["O", 0.5925, 0.037, 0.7279], ["O", 0.4875, 0.9963, 0.8831], ["O", 0.5061, 0.1719, 0.6802], ["Si", 0.4605, 0.2198, 0.7659], ["O", 0.2569, 0.7517, 0.7801], ["N", 0.7049, 0.3422, 0.6218], ["Si", 0.3895, 0.915, 0.7912], ["O", 0.5683, 0.496, 0.7291], ["O", 0.655, 0.4365, 0.8468], ["Ga", 0.5112, 0.8571, 0.6377], ["O", 0.0244, 0.2015, 0.9111], ["Si", 0.5679, 0.6759, 0.9441], ["Ga", 0.7879, 0.0866, 0.6853], ["O", 0.3824, 0.9077, 0.8251], ["N", 0.8154, 0.6429, 0.6232], ["O", 0.8274, 0.6698, 0.9662], ["N", 0.3484, 0.1793, 0.6242], ["N", 0.4372, 0.4867, 0.841], ["O", 0.3711, 0.1546, 0.848], ["N", 0.3671, 0.6755, 0.8705], ["Ga", 0.6721, 0.0319, 0.8947], ["O", 0.1668, 0.0063, 0.6753], ["O", 0.9362, 0.8225, 0.9092], ["O", 0.941, 0.2286, 0.815]]}, "structure_after_r2scan": {"lattice_angstrom": [[9.228, 5.328, 0.0], [-9.228, 5.328, 0.0], [0.0, 0.0, 46.839]], "sites_fractional": [["Si", 0.0034, 0.5032, 0.5841], ["Si", 0.1685, 0.8343, 0.5846], ["Si", 0.0026, 0.0015, 0.5846], ["Si", 0.1685, 0.3336, 0.5868], ["Si", 0.3352, 0.6706, 0.586], ["Si", 0.3388, 0.1695, 0.5859], ["Si", 0.4968, 0.5012, 0.5839], ["Si", 0.6666, 0.8303, 0.5851], ["Si", 0.5037, 0.0031, 0.5849], ["Si", 0.6756, 0.3344, 0.5855], ["Si", 0.8317, 0.6626, 0.5864], ["Si", 0.8366, 0.1667, 0.5844], ["C", 0.1699, 0.6687, 0.5709], ["C", 0.336, 0.0024, 0.5719], ["C", 0.1702, 0.1678, 0.572], ["C", 0.3308, 0.5007, 0.5719], ["C", 0.5027, 0.8348, 0.5719], ["C", 0.5046, 0.3355, 0.5727], ["C", 0.6675, 0.6659, 0.5718], ["C", 0.8341, 0.9978, 0.5719], ["C", 0.6699, 0.1667, 0.5714], ["C", 0.8363, 0.5012, 0.5709], ["C", 0.9991, 0.833, 0.5727], ["C", 0.0028, 0.3345, 0.5721], ["Si", 0.1675, 0.667, 0.5311], ["Si", 0.3337, 0.0006, 0.5315], ["Si", 0.1676, 0.167, 0.5316], ["Si", 0.3317, 0.4998, 0.5315], ["Si", 0.5002, 0.8334, 0.5315], ["Si", 0.5008, 0.3334, 0.5317], ["Si", 0.6671, 0.6665, 0.5314], ["Si", 0.8331, 0.9991, 0.5314], ["Si", 0.6674, 0.1668, 0.5313], ["Si", 0.8336, 0.5002, 0.5312], ["Si", 0.9994, 0.8331, 0.5317], ["Si", 0.0009, 0.3338, 0.5315], ["C", 0.1667, 0.5, 0.518], ["C", 0.3333, 0.8333, 0.518], ["C", 0.1667, 1.0, 0.518], ["C", 0.3333, 0.3333, 0.518], ["C", 0.5, 0.6667, 0.518], ["C", 0.5, 0.1667, 0.518], ["C", 0.6667, 0.5, 0.518], ["C", 0.8333, 0.8333, 0.518], ["C", 0.6667, 1.0, 0.518], ["C", 0.8333, 0.3333, 0.518], ["C", 0.0, 0.6667, 0.518], ["C", 0.0, 0.1667, 0.518], ["Si", 0.1667, 0.5, 0.4776], ["Si", 0.3333, 0.8333, 0.4776], ["Si", 0.1667, 1.0, 0.4776], ["Si", 0.3333, 0.3333, 0.4776], ["Si", 0.5, 0.6667, 0.4776], ["Si", 0.5, 0.1667, 0.4776], ["Si", 0.6667, 0.5, 0.4776], ["Si", 0.8333, 0.8333, 0.4776], ["Si", 0.6667, 1.0, 0.4776], ["Si", 0.8333, 0.3333, 0.4776], ["Si", 0.0, 0.6667, 0.4776], ["Si", 0.0, 0.1667, 0.4776], ["C", 0.1667, 0.6667, 0.4641], ["C", 0.3333, 0.0, 0.4641], ["C", 0.1667, 0.1667, 0.4641], ["C", 0.3333, 0.5, 0.4641], ["C", 0.5, 0.8333, 0.4641], ["C", 0.5, 0.3333, 0.4641], ["C", 0.6667, 0.6667, 0.4641], ["C", 0.8333, 0.0, 0.4641], ["C", 0.6667, 0.1667, 0.4641], ["C", 0.8333, 0.5, 0.4641], ["C", 0.0, 0.8333, 0.4641], ["C", 0.0, 0.3333, 0.4641], ["Si", 0.1667, 0.6667, 0.4238], ["Si", 0.3333, 0.0, 0.4238], ["Si", 0.1667, 0.1667, 0.4238], ["Si", 0.3333, 0.5, 0.4238], ["Si", 0.5, 0.8333, 0.4238], ["Si", 0.5, 0.3333, 0.4238], ["Si", 0.6667, 0.6667, 0.4238], ["Si", 0.8333, 0.0, 0.4238], ["Si", 0.6667, 0.1667, 0.4238], ["Si", 0.8333, 0.5, 0.4238], ["Si", 0.0, 0.8333, 0.4238], ["Si", 0.0, 0.3333, 0.4238], ["C", 1.0, 0.5, 0.4105], ["C", 0.1667, 0.8333, 0.4105], ["C", 0.0, 0.0, 0.4105], ["C", 0.1667, 0.3333, 0.4105], ["C", 0.3333, 0.6667, 0.4105], ["C", 0.3333, 0.1667, 0.4105], ["C", 0.5, 0.5, 0.4105], ["C", 0.6667, 0.8333, 0.4105], ["C", 0.5, 1.0, 0.4105], ["C", 0.6667, 0.3333, 0.4105], ["C", 0.8333, 0.6667, 0.4105], ["C", 0.8333, 0.1667, 0.4105], ["Si", 1.0, 0.5, 0.37], ["Si", 0.1667, 0.8333, 0.37], ["Si", 0.0, 0.0, 0.37], ["Si", 0.1667, 0.3333, 0.37], ["Si", 0.3333, 0.6667, 0.37], ["Si", 0.3333, 0.1667, 0.37], ["Si", 0.5, 0.5, 0.37], ["Si", 0.6667, 0.8333, 0.37], ["Si", 0.5, 1.0, 0.37], ["Si", 0.6667, 0.3333, 0.37], ["Si", 0.8333, 0.6667, 0.37], ["Si", 0.8333, 0.1667, 0.37], ["C", 0.1667, 0.6667, 0.3566], ["C", 0.3333, 0.0, 0.3566], ["C", 0.1667, 0.1667, 0.3566], ["C", 0.3333, 0.5, 0.3566], ["C", 0.5, 0.8333, 0.3566], ["C", 0.5, 0.3333, 0.3566], ["C", 0.6667, 0.6667, 0.3566], ["C", 0.8333, 0.0, 0.3566], ["C", 0.6667, 0.1667, 0.3566], ["C", 0.8333, 0.5, 0.3566], ["C", 0.0, 0.8333, 0.3566], ["C", 0.0, 0.3333, 0.3566], ["H", 0.1667, 0.6667, 0.3337], ["H", 0.3333, 0.0, 0.3337], ["H", 0.1667, 0.1667, 0.3337], ["H", 0.3333, 0.5, 0.3337], ["H", 0.5, 0.8333, 0.3337], ["H", 0.5, 0.3333, 0.3337], ["H", 0.6667, 0.6667, 0.3337], ["H", 0.8333, 0.0, 0.3337], ["H", 0.6667, 0.1667, 0.3337], ["H", 0.8333, 0.5, 0.3337], ["H", 0.0, 0.8333, 0.3337], ["H", 0.0, 0.3333, 0.3337], ["Si", 0.9993, 0.4989, 0.0004], ["Si", 0.1614, 0.8326, 0.9995], ["Si", 0.9947, 0.9965, 0.9995], ["Si", 0.1634, 0.3335, 0.0016], ["Si", 0.3258, 0.6638, 0.0016], ["Si", 0.3304, 0.1703, 0.9987], ["Si", 0.4982, 0.5046, 0.9997], ["Si", 0.664, 0.8297, 1.0], ["Si", 0.4993, 0.0069, 0.9982], ["Si", 0.6709, 0.3329, 1.0], ["Si", 0.8304, 0.6655, 0.0004], ["Si", 0.8337, 0.1627, 0.9999], ["C", 0.163, 0.6674, 0.0144], ["C", 0.3322, 0.0027, 0.0119], ["C", 0.1628, 0.1651, 0.0125], ["C", 0.3317, 0.4994, 0.0144], ["C", 0.4969, 0.8355, 0.0112], ["C", 0.5008, 0.3355, 0.0115], ["C", 0.6641, 0.6656, 0.0141], ["C", 0.83, 0.9959, 0.0135], ["C", 0.6664, 0.1647, 0.0132], ["C", 0.8332, 0.4996, 0.0131], ["C", 0.997, 0.8334, 0.0137], ["C", 0.9964, 0.3313, 0.0142], ["Si", 0.1655, 0.6667, 0.054], ["Si", 0.3334, 0.0006, 0.053], ["Si", 0.1656, 0.1658, 0.0535], ["Si", 0.3332, 0.4998, 0.0541], ["Si", 0.4994, 0.8344, 0.0531], ["Si", 0.5003, 0.334, 0.053], ["Si", 0.6663, 0.6665, 0.0539], ["Si", 0.8328, 0.9988, 0.0537], ["Si", 0.6664, 0.1658, 0.0535], ["Si", 0.8336, 0.4999, 0.0536], ["Si", 0.9994, 0.8335, 0.0537], ["Si", 0.999, 0.3329, 0.054], ["C", 0.1667, 0.5, 0.0671], ["C", 0.3333, 0.8333, 0.0671], ["C", 0.1667, 1.0, 0.0671], ["C", 0.3333, 0.3333, 0.0671], ["C", 0.5, 0.6667, 0.0671], ["C", 0.5, 0.1667, 0.0671], ["C", 0.6667, 0.5, 0.0671], ["C", 0.8333, 0.8333, 0.0671], ["C", 0.6667, 1.0, 0.0671], ["C", 0.8333, 0.3333, 0.0671], ["C", 0.0, 0.6667, 0.0671], ["C", 0.0, 0.1667, 0.0671], ["Si", 0.1667, 0.5, 0.1075], ["Si", 0.3333, 0.8333, 0.1075], ["Si", 0.1667, 1.0, 0.1075], ["Si", 0.3333, 0.3333, 0.1075], ["Si", 0.5, 0.6667, 0.1075], ["Si", 0.5, 0.1667, 0.1075], ["Si", 0.6667, 0.5, 0.1075], ["Si", 0.8333, 0.8333, 0.1075], ["Si", 0.6667, 1.0, 0.1075], ["Si", 0.8333, 0.3333, 0.1075], ["Si", 0.0, 0.6667, 0.1075], ["Si", 0.0, 0.1667, 0.1075], ["C", 0.1667, 0.6667, 0.121], ["C", 0.3333, 0.0, 0.121], ["C", 0.1667, 0.1667, 0.121], ["C", 0.3333, 0.5, 0.121], ["C", 0.5, 0.8333, 0.121], ["C", 0.5, 0.3333, 0.121], ["C", 0.6667, 0.6667, 0.121], ["C", 0.8333, 0.0, 0.121], ["C", 0.6667, 0.1667, 0.121], ["C", 0.8333, 0.5, 0.121], ["C", 0.0, 0.8333, 0.121], ["C", 0.0, 0.3333, 0.121], ["Si", 0.1667, 0.6667, 0.1613], ["Si", 0.3333, 0.0, 0.1613], ["Si", 0.1667, 0.1667, 0.1613], ["Si", 0.3333, 0.5, 0.1613], ["Si", 0.5, 0.8333, 0.1613], ["Si", 0.5, 0.3333, 0.1613], ["Si", 0.6667, 0.6667, 0.1613], ["Si", 0.8333, 0.0, 0.1613], ["Si", 0.6667, 0.1667, 0.1613], ["Si", 0.8333, 0.5, 0.1613], ["Si", 0.0, 0.8333, 0.1613], ["Si", 0.0, 0.3333, 0.1613], ["C", 1.0, 0.5, 0.1746], ["C", 0.1667, 0.8333, 0.1746], ["C", 0.0, 0.0, 0.1746], ["C", 0.1667, 0.3333, 0.1746], ["C", 0.3333, 0.6667, 0.1746], ["C", 0.3333, 0.1667, 0.1746], ["C", 0.5, 0.5, 0.1746], ["C", 0.6667, 0.8333, 0.1746], ["C", 0.5, 1.0, 0.1746], ["C", 0.6667, 0.3333, 0.1746], ["C", 0.8333, 0.6667, 0.1746], ["C", 0.8333, 0.1667, 0.1746], ["Si", 1.0, 0.5, 0.215], ["Si", 0.1667, 0.8333, 0.215], ["Si", 0.0, 0.0, 0.215], ["Si", 0.1667, 0.3333, 0.215], ["Si", 0.3333, 0.6667, 0.215], ["Si", 0.3333, 0.1667, 0.215], ["Si", 0.5, 0.5, 0.215], ["Si", 0.6667, 0.8333, 0.215], ["Si", 0.5, 1.0, 0.215], ["Si", 0.6667, 0.3333, 0.215], ["Si", 0.8333, 0.6667, 0.215], ["Si", 0.8333, 0.1667, 0.215], ["C", 0.1667, 0.6667, 0.2285], ["C", 0.3333, 0.0, 0.2285], ["C", 0.1667, 0.1667, 0.2285], ["C", 0.3333, 0.5, 0.2285], ["C", 0.5, 0.8333, 0.2285], ["C", 0.5, 0.3333, 0.2285], ["C", 0.6667, 0.6667, 0.2285], ["C", 0.8333, 0.0, 0.2285], ["C", 0.6667, 0.1667, 0.2285], ["C", 0.8333, 0.5, 0.2285], ["C", 0.0, 0.8333, 0.2285], ["C", 0.0, 0.3333, 0.2285], ["H", 0.1667, 0.6667, 0.2513], ["H", 0.3333, 0.0, 0.2513], ["H", 0.1667, 0.1667, 0.2513], ["H", 0.3333, 0.5, 0.2513], ["H", 0.5, 0.8333, 0.2513], ["H", 0.5, 0.3333, 0.2513], ["H", 0.6667, 0.6667, 0.2513], ["H", 0.8333, 0.0, 0.2513], ["H", 0.6667, 0.1667, 0.2513], ["H", 0.8333, 0.5, 0.2513], ["H", 0.0, 0.8333, 0.2513], ["H", 0.0, 0.3333, 0.2513], ["N", 0.166, 0.8292, 0.6213], ["O", 0.961, 0.144, 0.6678], ["N", 0.2657, 0.0379, 0.914], ["O", 0.31, 0.3129, 0.9137], ["N", 0.4199, 0.6626, 0.7187], ["Si", 0.9994, 0.1019, 0.8077], ["Si", 0.3044, 0.5119, 0.8507], ["Ga", 0.2766, 0.7059, 0.7202], ["O", 0.0674, 0.5331, 0.7147], ["O", 0.8136, 0.4113, 0.8021], ["O", 0.9111, 0.9696, 0.8315], ["O", 0.4719, 0.7154, 0.9243], ["Ga", 0.3685, 0.0676, 0.881], ["Si", 0.3502, 0.2029, 0.9298], ["N", 0.5859, 0.929, 0.6744], ["O", 0.1603, 0.3488, 0.9666], ["O", 0.6245, 0.7864, 0.8178], ["Ga", 0.0011, 0.3468, 0.7298], ["O", 0.223, 0.5349, 0.8223], ["O", 0.0678, 0.2203, 0.7281], ["O", 0.5462, 0.4083, 0.6571], ["O", 0.1017, 0.9962, 0.726], ["Si", 0.1381, 0.8965, 0.7038], ["O", 0.5018, 0.0378, 0.9612], ["O", 0.7723, 0.9306, 0.9096], ["O", 0.3888, 0.0379, 0.7767], ["N", 0.1947, 0.4907, 0.918], ["O", 0.325, 0.1871, 0.9641], ["O", 0.8647, 0.4974, 0.67], ["O", 0.6621, 0.6464, 0.9201], ["Ga", 0.5965, 0.7931, 0.6995], ["Si", 0.7485, 0.8679, 0.8422], ["Ga", 0.5172, 0.4575, 0.6924], ["N", 0.722, 0.7249, 0.864], ["Ga", 0.4708, 0.996, 0.6963], ["O", 0.1516, 0.6636, 0.668], ["O", 0.9965, 0.7321, 0.7021], ["Ga", 0.504, 0.592, 0.7444], ["Si", 0.3232, 0.6598, 0.9058], ["O", 0.8458, 0.2481, 0.7568], ["Si", 0.1679, 0.6777, 0.6331], ["O", 0.5374, 0.9028, 0.7806], ["Ga", 0.536, 0.225, 0.6438], ["O", 0.6926, 0.321, 0.9656], ["Si", 0.1732, 0.3331, 0.9034], ["O", 0.188, 0.3681, 0.8689], ["Ga", 0.6487, 0.6277, 0.6398], ["O", 0.0138, 0.0206, 0.6214], ["O", 0.5217, 0.2514, 0.9241], ["Si", 0.1616, 0.4921, 0.9532], ["Ga", 0.2309, 0.2052, 0.718], ["O", 0.4104, 0.6109, 0.7812], ["Si", 0.6794, 0.4237, 0.8124], ["O", 0.6624, 0.7523, 0.7608], ["Ga", 0.9802, 0.8098, 0.9467], ["Si", 0.2434, 0.5819, 0.7893], ["O", 0.6115, 0.6559, 0.6771], ["Si", 0.7767, 0.7751, 0.8998], ["O", 0.1044, 0.4564, 0.7717], ["O", 0.4957, 0.5288, 0.9647], ["O", 0.7102, 0.1629, 0.9197], ["O", 0.8364, 0.149, 0.9655], ["Ga", 0.4558, 0.8492, 0.8546], ["O", 0.6586, 0.814, 0.9649], ["O", 0.7933, 0.9432, 0.7122], ["O", 0.4764, 0.5096, 0.6187], ["Si", 0.6146, 0.1941, 0.9422], ["Ga", 0.9064, 0.0751, 0.9391], ["N", 0.0085, 0.5291, 0.6206], ["Ga", 0.9231, 0.335, 0.7923], ["O", 0.2641, 0.7682, 0.9111], ["O", 0.9812, 0.9853, 0.9633], ["O", 0.3458, 0.2313, 0.7491], ["O", 0.8163, 0.2452, 0.7065], ["O", 0.1728, 0.1852, 0.8115], ["Ga", 0.2835, 0.9025, 0.9361], ["N", 0.3293, 0.6914, 0.623], ["O", 0.6111, 0.2594, 0.748], ["Si", 0.001, 0.1675, 0.6347], ["O", 0.5153, 0.0116, 0.6199], ["Ga", 0.9406, 0.0149, 0.739], ["O", 0.651, 0.8102, 0.6208], ["O", 0.69, 0.5833, 0.8105], ["N", 0.1614, 0.3141, 0.6243], ["O", 0.5199, 0.3052, 0.7966], ["Si", 0.6219, 0.5605, 0.8441], ["Ga", 0.186, 0.9936, 0.638], ["Si", 0.7032, 0.1898, 0.7351], ["O", 0.9426, 0.0238, 0.7769], ["O", 0.3141, 0.3248, 0.6866], ["N", 0.2835, 0.8768, 0.7119], ["O", 0.675, 0.9557, 0.8575], ["Ga", 0.3421, 0.2728, 0.8309], ["O", 0.2987, 0.6387, 0.9671], ["Ga", 0.3371, 0.337, 0.6422], ["O", 0.8602, 0.1593, 0.619], ["Si", 0.0086, 0.5992, 0.6882], ["O", 0.0183, 0.4929, 0.9653], ["N", 0.1475, 0.8328, 0.9638], ["Si", 0.8433, 0.4965, 0.6346], ["Si", 0.5736, 0.7747, 0.7853], ["O", 0.5914, 0.0258, 0.7281], ["O", 0.4875, 0.9868, 0.8824], ["O", 0.5045, 0.1603, 0.6799], ["Si", 0.4619, 0.2074, 0.7663], ["O", 0.2576, 0.7379, 0.7799], ["N", 0.7042, 0.3359, 0.6218], ["Si", 0.39, 0.901, 0.7908], ["O", 0.5687, 0.4838, 0.7289], ["O", 0.6531, 0.4212, 0.8476], ["Ga", 0.51, 0.8516, 0.6375], ["O", 0.0218, 0.194, 0.9114], ["Si", 0.5684, 0.6715, 0.9442], ["Ga", 0.7863, 0.0751, 0.6852], ["O", 0.3827, 0.8943, 0.8247], ["N", 0.8122, 0.6352, 0.6233], ["O", 0.8279, 0.6677, 0.9661], ["N", 0.346, 0.1722, 0.6241], ["N", 0.4356, 0.473, 0.8413], ["O", 0.3689, 0.1411, 0.8482], ["N", 0.3654, 0.6645, 0.8704], ["Ga", 0.6698, 0.0205, 0.8947], ["O", 0.1641, 0.9931, 0.6756], ["O", 0.9363, 0.8134, 0.9092], ["O", 0.937, 0.2103, 0.8146]]}, "definitions": "The barrier for holes is the channel's valence edge less the insulator's, and that for electrons is the insulator's conduction edge less the channel's. By our own rule, the glass's valence edge passes over one filled level for every 20 anions, which in oxides usually puts it 0.2 to 0.7 eV under the highest, and with nitrogen can put it further. Its conduction edge passes over up to as many empty levels that are spread over fewer than ten atoms.", "run_times": ["r²SCAN and HSE06 on the channel's crystal (8 atoms): 8 s on 16 vCPUs (Intel Xeon).", "melt, quench and vibrations of the glass with PET-MAD, 6 runs (124 atoms): 2,736 to 2,881 s each on 4 vCPUs (AMD EPYC).", "r²SCAN relaxation of the glass in the DFT code, 6 runs (124 atoms): 181 to 473 s each on 16 vCPUs (AMD EPYC, Intel Xeon).", "levels of the glass in the DFT code, once with HSE06 and twice with dielectric-dependent PBE0, 6 runs (124 atoms): 323 to 810 s each on 16 vCPUs (AMD EPYC, Intel Xeon).", "melt and quench of the insulator on the channel with PET-MAD, 10 runs (293 atoms): 698 to 1,502 s each on 16 vCPUs (AMD EPYC, Intel Xeon).", "r²SCAN relaxation of the stack in the DFT code, 10 runs (389 atoms): 133 to 384 s each on 16 vCPUs (AMD EPYC, Intel Xeon)."]}